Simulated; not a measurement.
{"formula": "K2AuAsS4", "space_group": "P2_1/m", "property": "spin–orbit splittings at the band edges", "method": {"name": "r²SCAN with spin–orbit coupling", "program": "dft", "known_error": "In our tests on 11 semiconductors with no atom heavier than tellurium, r²SCAN's split-off energies were typically 5% under the measured ones (in Carrier and Wei, arXiv:cond-mat/0403409), while its gaps are usually too narrow, and its spin splittings have had only one test against measurement (Sakano et al., arXiv:1205.3005)."}, "notes": ["The bands, and so the gap, were made self-consistent with spin–orbit coupling, with no atom moved.", "The crystal has an inversion, which with time reversal keeps every level twofold, so no band's spins are split.", "Coordinates of k are in the reciprocal axes of the conventional cell."], "caution": "The crystal's structure or ground state is in some doubt; see the notes after the results.", "values": {"r²SCAN_gap_without_the_coupling_eV": 1.08, "r²SCAN_gap_with_the_coupling_eV": 1.04, "valence_top_at": "zone-boundary point k = (0.5, 0, −0.5)", "conduction_bottom_at": "zone-boundary point k = (0.5, 0, −0.5)", "valence_spin_splitting_meV": 0, "valence_spin_splitting_coefficient_α_eV_Å": 0, "conduction_spin_splitting_meV": 0, "conduction_spin_splitting_coefficient_α_eV_Å": 0}, "structure": {"cell": {"a": 6.48, "b": 6.84, "c": 9.457, "beta": 91.64}, "sites": [["K", "2e", 0.1971, 0.25, 0.5352], ["K", "2e", 0.5486, 0.25, 0.1622], ["Au", "2a", 0, 0, 0], ["As", "2e", 0.7183, 0.25, 0.7195], ["S", "2e", 0.4368, 0.25, 0.8319], ["S", "2e", 0.6894, 0.25, 0.4935], ["S", "4f", 0.0985, 0.0159, 0.2349]], "relaxed_in": "r²SCAN+rVV10", "starting_structure": "a calculated one from the Materials Project"}, "ground_state": {"method": "r²SCAN+rVV10", "program": "dft", "energy_above_hull_meV_per_atom": 0, "magnetic_order": "none"}, "notes_on_the_results": {"notes": ["Without the coupling, neither edge is a threefold level that lies clear of the other bands, so no split-off energy is given.", "The remaining notes are on the crystal's structure and ground state.", "At its size, the gap in r²SCAN+rVV10 is typically 20 to 40% too narrow, by our tests, and can be under half the real one."]}, "run_times": {"this_property": ["r²SCAN single point (16 atoms, 24 k-points): 11 s on 4 vCPUs (AMD EPYC).", "r²SCAN single point (16 atoms, 96 k-points): 13 s on 16 vCPUs (AMD EPYC).", "r²SCAN single point with band energies (16 atoms, 24 k-points, bands at 81 k-points): 12 s on 16 vCPUs (AMD EPYC).", "r²SCAN single point with band energies (16 atoms, 24 k-points, bands at 18 k-points): 18 s on 4 vCPUs (AMD EPYC).", "r²SCAN+SOC single point with band energies (16 atoms, 24 k-points, with a search for the band edges over many further k-points): 17 s on 16 vCPUs (AMD EPYC).", "Together these used 13 vCPU-minutes."]}}